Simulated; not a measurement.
{"formula": "KTaI6", "space_group": "F-43m", "property": "electric field gradients and quadrupole couplings", "method": {"name": "r²SCAN+rVV10", "program": "dft", "known_error": "In our tests on 74 crystals, 83 quadrupole couplings of various elements lay typically 10% from the measured ones, and within 25% four times in five, though small ones can be far off."}, "notes": ["The gradients are for atoms at rest. Vzz is the tensor's principal value of largest size. A coupling is the size of eQVzz/h, for the isotope's tabulated quadrupole moment Q (Stone, IAEA, INDC(NDS)-0833, 2021).", "Spin–orbit coupling is left out, which can move the gradients at and beside Ta and I. In our tests it moved some heavy elements' by next to nothing, and Bi's in Bi₂Se₃ by over half.", "The remaining notes are on the crystal's structure and ground state.", "With spin–orbit coupling a gap in r²SCAN+rVV10 is usually too narrow, so it needn't be nearer the real one than the gap without."], "caution": "The crystal's structure or ground state is in some doubt; see the notes after the results.", "values": {"sites": {"K": {"Vzz_1e21_V_per_m2": 0.0}, "Ta": {"Vzz_1e21_V_per_m2": 0.0}, "I": {"Vzz_1e21_V_per_m2": 31.8, "asymmetry": 0.31, "Vzz_axis": "along ⟨100⟩ (towards a neighbouring Ta)", "isotope": "127I", "quadrupole_coupling_size_MHz": 528, "highest_NQR_line_MHz": 156}}}, "structure": {"cell": {"a": 11.261}, "sites": [["K", "4a", 0, 0, 0], ["Ta", "4c", 0.25, 0.25, 0.25], ["I", "24g", 0.0058, 0.25, 0.25]], "relaxed_in": "r²SCAN+rVV10", "starting_structure": "a calculated one, made by putting other elements into a structure from the Materials Project or the Crystallography Open Database and relaxing it with the learned potential PET-OMat"}, "ground_state": {"method": "r²SCAN+rVV10", "program": "dft", "energy_above_hull_meV_per_atom": 60, "magnetic_order": "none"}, "notes_on_the_results": {"notes": ["By Löwdin's projections, I's p orbital along the axis of Vzz holds 1.61 electrons, and the two across it 1.83 each on average. These counts move charge from anions to cations, so they compare only between sites with like neighbours, and to about 0.03 electron. In our tests such counts followed large changes of a gradient, but not always those of about 10%.", "The remaining notes are on the crystal's structure and ground state.", "The crystal's relaxation began in space group R3m with 8 atoms in the primitive cell, and ended within 0.03 Å of the higher symmetry of space group F-43m.", "Another structure of this formula, one built by analogy with a form of CsTaI₆, in space group C2/c, lies 44 meV per atom below the crystal.", "At its size, the gap in r²SCAN+rVV10 is typically 20 to 40% too narrow, by our tests, and can be under half the real one."]}, "run_times": {"this_property": ["r²SCAN+rVV10 single point with electric field gradients (8 atoms, 5×5×5 k-mesh): 39 s on 4 vCPUs (Intel Xeon).", "r²SCAN+rVV10 single point (8 atoms, 5×5×5 k-mesh): 49 s on 4 vCPUs (Intel Xeon).", "Together these used 5.9 vCPU-minutes."]}}